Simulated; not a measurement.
{"material": "amorphous Ta₈₅W₁₅ oxide", "family": "optical oxide films and glasses", "design": {"base": "Ta", "second": "W", "second_percent": 15, "third": null, "third_percent": 0, "fourth": null, "fourth_percent": 0}, "nominal_atomic_percent": {"O": 72.03, "Ta": 23.78, "W": 4.2}, "method": "The learned potential PET-MAD-S 1.6 cooled 6 melts of about 101 atoms (starting temperature 4100 to 4400 K) at 90 to 97 K/ps, with its pressure corrected to DFT's, to 45% of their starting temperature, and then to 300 K in a few ps. r²SCAN+rVV10 then relaxed each glass's atoms and volume at 0 K. Springs kept the hot anions from pairing. So fast a quench leaves more disorder than a real glass has, and the composition may really crystallise or unmix. VASP then calculated the cells in r²SCAN+rVV10 at one k-point, without spin. A learned potential proposes how the ions follow a strain or a field, and directions in which it slides are pinned. That can leave one cell's modulus a fifth too high. The moduli are Voigt's averages, an upper bound. Neighbours are counted within 1.32 times the cation's usual distance to its three nearest anions, and their means are over the cations. The mean bond length averages each kind of bond's median. The formation energy is from the elements' crystals and molecules, with no correction. The electrons' responses are plain r²SCAN's. The spectrum is of independent electrons on a finer mesh, with the empty bands raised by HSE06's shift. Tauc's line is fitted where α is 30,000 to 200,000 per cm, and no gap is given where it ends well below the cells' lowest transitions. The index is at 633 nm, from ε∞ in a finite field, with that spectrum's dispersion.", "check_against_measurements": {"summary": "Against measurements on dense films and bulk glasses of oxides and oxynitrides, this method's mean error, and its root-mean-square error in a change, were: density 1% low and 5% (45 cases); Young's modulus 18% low and 21% (29 cases); index 1% high and 3% (34 cases); dielectric constant κ 3% low and 37% (76 cases); Tauc gap 13% low and 23% (31 cases, and 1 with no value). Over amorphous materials of all sorts, they were 1% high and 2% for 50 bond lengths, and 1% high and 13% for 53 coordination numbers. No formation energy or thermal conductivity was compared.", "properties": {"density": {"bar": "met", "least_change_taken_as_resolved": "12%"}, "Young's modulus": {"bar": "missed, with an error in a change of 21% (23% among films), against a bar of 11% and 64% for predicting no change", "least_change_taken_as_resolved": "26%"}, "refractive index": {"bar": "missed, with an error in a change of 4.1% among films, against a bar of 3.5% and 19% for predicting no change", "least_change_taken_as_resolved": "7%"}, "dielectric constant κ": {"bar": "missed, with an error in a change of 37% (45% among films), against a bar of 15% and 90% for predicting no change", "least_change_taken_as_resolved": "57%"}, "Tauc gap": {"bar": "missed, with an error in a change of 23%, against a bar of 9% and 39% for predicting no change", "least_change_taken_as_resolved": "26%"}, "mean bond length": {"bar": "missed, with an error in a change of 2.7% among films, against a bar of 2% and 22% for predicting no change", "least_change_taken_as_resolved": "4%"}, "mean coordination number": {"bar": "missed, with an error in a change of 13% (15% among films), against a bar of 10% and 69% for predicting no change", "least_change_taken_as_resolved": "17%"}}}, "density_g_per_cm3": {"mean": 6.9, "standard_error": 0.031, "cells": 6}, "youngs_modulus_gpa": {"mean": 76.677, "standard_error": 2.517, "cells": 6}, "refractive_index": {"mean": 2.059, "standard_error": 0.005, "cells": 4}, "static_dielectric_constant": {"mean": 17.971, "standard_error": 0.878, "cells": 4}, "tauc_gap_ev": {"mean": 4.263, "standard_error": 0.07, "cells": 4}, "mean_coordination": {"mean": 5.473, "standard_error": 0.019, "cells": 6}, "mean_bond_length_angstrom": {"mean": 1.933, "standard_error": 0.001, "cells": 6}, "formation_energy_ev_per_atom": {"mean": -2.886, "standard_error": 0.005, "cells": 6}, "neighbours": {"O": {"Ta": {"number": 1.832, "median_distance_angstrom": 1.944}, "W": {"number": 0.294, "median_distance_angstrom": 1.864}}, "Ta": {"O": {"number": 5.535, "median_distance_angstrom": 1.944}}, "W": {"O": {"number": 5.12, "median_distance_angstrom": 1.864}}}, "spectrum": {"note": "Near and below the gap it includes the defect states that so fast a quench leaves.", "photon_energy_ev": [3.3, 3.8, 4.3, 4.8, 5.3, 5.8, 6.3, 6.8, 7.3], "epsilon_2": [0.0, 0.0, 0.038, 0.637, 2.114, 3.941, 5.238, 5.444, 5.055]}, "notes_on_the_results": {"remarks": ["HSE06's highest filled and lowest empty levels at Γ, which may be a defect's, lie 4.26, 4.37, 3.97, 4.42 eV apart in the cells. It puts the six levels on each side of the gap 1.03 eV further apart, on average, than r²SCAN does.", "Tauc's line is fitted to the cells' mean r²SCAN spectrum of independent electrons, raised by that much, where α is 30,000 to 200,000 cm⁻¹. α first reaches 10,000 cm⁻¹ at 4.50 eV and 100,000 cm⁻¹ at 5.00 eV.", "The cells' own indices are 2.052, 2.075, 2.053, 2.055, and those cells' mean density is 6.942 g/cm³."]}, "run_times": ["melt and quench on the learned potential PET-MAD-S 1.6, 6 runs (100 to 104 atoms): 4,443 to 10,990 s each on 4 vCPUs (AMD EPYC, Intel Xeon).", "r²SCAN+rVV10 relaxation in VASP, 6 runs (100 to 104 atoms): 569 to 2,565 s each on 16 vCPUs (Intel Xeon).", "r²SCAN response to a field in VASP, 4 runs (100 to 104 atoms): 1,861 to 3,701 s each on 16 vCPUs (AMD EPYC, Intel Xeon).", "r²SCAN response to a field in VASP (again, by damped steps, as the Born charges had missed their sum rule), 3 runs (100 to 104 atoms): 2,535 to 6,365 s each on 16 vCPUs (AMD EPYC).", "r²SCAN+rVV10 force constants in VASP, 4 runs (100 to 104 atoms): 573 to 990 s each on 16 vCPUs (AMD EPYC, Intel Xeon).", "r²SCAN+rVV10 elastic constants in VASP, 6 runs (100 to 104 atoms): 795 to 1,537 s each on 16 vCPUs (AMD EPYC, Intel Xeon).", "HSE06 levels in VASP, 4 runs (100 to 104 atoms): 262 to 380 s each on 16 vCPUs (AMD EPYC, Intel Xeon).", "r²SCAN optical spectrum in VASP, 4 runs (100 to 104 atoms): 622 to 980 s each on 16 vCPUs (AMD EPYC, Intel Xeon)."]}